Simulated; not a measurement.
{"property": "how strain changes a point defect's energies", "host": "L1₂ Al3Sc", "formula": "Al3Sc", "defect": "Mg on a site of Al", "symbol": "Mg_Al", "method": "Plane-wave PAW DFT, in a supercell of 108 sites with 6×6×6 k-points, Methfessel–Paxton smearing of 0.2 eV and the defect's own symmetry, at 0 K and without vibrations, dispersion or spin–orbit coupling. It started on that site and was rattled and relaxed, and no other site was searched. PBEsol relaxed the atoms to 0.005 eV/Å without strain, and to 0.01 at each strain of the series. r²SCAN and RPBE each moved the atoms again, without strain. Each method has its own lattice and elastic constants, and its cutoff's middle is 390 eV in PBEsol, 450 eV in r²SCAN and 390 eV in RPBE. Each relaxed cell was searched for lower electronic states of that symmetry. A strained one starts from the unstrained structure and magnetic order, so another form may come lower under strain. Dipoles come from the stress less the perfect supercell's, averaged over the defect's own symmetry.", "known_error": "On about 4×4×4 k-points the main method (PBEsol, or RPBE in Fe, Co and Ni) missed 63 measured volumes of solutes and vacancies in elemental metals by just over 25% of their mean size on average, with every clear sign right, which narrowly fails a mark that was set beforehand. It was worst in iron and for both vacancies that were checked, whose contractions came out about twice the measured ones. No compound was checked. The series' departures from straight lines depend on the k-mesh, and are unsure.", "definitions": "Strain and stress are positive in tension. The conventional cell's a lies along x and its b in the plane of x and y, and tensors are listed as xx, yy, zz, yz, xz and xy. The elastic dipole is minus the formation energy's slope in the strain, with the atoms' chemical potentials fixed. The relaxation volume is that energy's slope in the pressure, where 1 Å³ is 6.24 meV/GPa. It's the crystal's change of volume at a fixed number of sites. An atom's listed neighbours are only its nearest, and may leave out bonds that are over about a tenth longer. Under biaxial strain the crystal is a film on the named plane with a free face, and under uniaxial stress a bar along the named direction with free sides, both by linear elasticity. Slopes are for the printed orientation under each equivalent plane or direction. The series takes at each sign the one that lowers the energy most, as if the defect could turn.", "notes": [], "host_crystal": {"space_group": "Pm-3m", "a_b_c_Å": {"PBEsol": [4.071, 4.071, 4.071], "r²SCAN": [4.086, 4.086, 4.086], "RPBE": [4.138, 4.138, 4.138]}, "volume_per_atom_Å3": {"PBEsol": 16.87, "r²SCAN": 17.06, "RPBE": 17.71}, "bulk_modulus_GPa": {"PBEsol": 92, "r²SCAN": 94, "RPBE": 83}, "elastic_constants_in_PBEsol_GPa": {"C11": 192, "C12": 42, "C44": 78}}, "structure_in_PBEsol": {"point_group_within_0.04_Å": "4/mmm", "in_words": "One Mg has 8 Al at 2.89 Å and 4 Sc at 2.93 Å, and lies on a site of Al, which in the perfect crystal has 12 neighbours at a mean 2.88 Å.", "nearest_atoms_Å": ["Mg 0.00 0.00 0.00", "Al 2.04 -2.05 0.00", "Al 2.04 0.00 -2.05", "Al 2.04 0.00 2.05", "Al -2.04 -2.05 0.00", "Al -2.04 0.00 -2.05", "Al 2.04 2.05 0.00", "Al -2.04 0.00 2.05", "Al -2.04 2.05 0.00", "Sc 0.00 -2.07 -2.07", "Sc 0.00 -2.07 2.07", "Sc 0.00 2.07 -2.07", "Sc 0.00 2.07 2.07"]}, "Bader_charges_and_volumes_in_PBEsol": "Mg +1.36 e and 6.8 Å³; the perfect host's Al -0.36 e and 18.4 Å³; the perfect host's Sc +1.09 e and 12.2 Å³", "elastic_dipole_eV": {"PBEsol": [3.1, 3.4, 3.4, 0.0, 0.0, 0.0], "r²SCAN": [3.4, 3.6, 3.6, 0.0, 0.0, 0.0], "RPBE": [3.1, 3.3, 3.3, 0.0, 0.0, 0.0]}, "relaxation_volume_Å3": {"PBEsol": 5.7, "r²SCAN": 6.0, "RPBE": 6.2}, "slopes_of_the_formation_energy": {"meV_per_%_of_biaxial_strain": {"(0 0 1), (0 1 0)": {"PBEsol": -50, "r²SCAN": -55, "RPBE": -49}, "(1 0 0)": {"PBEsol": -54, "r²SCAN": -58, "RPBE": -53}}, "meV_per_%_of_strain_under_uniaxial_stress": {"[1 0 0]": {"PBEsol": -19, "r²SCAN": -21, "RPBE": -19}, "[0 1 0], [0 0 1]": {"PBEsol": -22, "r²SCAN": -24, "RPBE": -22}}}, "agreement_of_the_methods": "Each of the defect's volumes and slopes has 3 methods. Of the 5 that aren't close to zero, they agree on every sign, and their range is a median 9% of the largest size.", "series_in_PBEsol": {"hydrostatic_pressure": {"volume_change_%": [-1.5, 0.0, 1.5], "pressure_GPa": [1.42, 0.0, -1.33], "defect": {"change_in_formation_energy_meV": [49, 0, -49], "mean_distance_from_Mg_to_its_8_nearest_Al_Å": [2.878, 2.892, 2.907]}}, "biaxial_strain_on_(0 0 1)_unless_another_is_named": {"strain_%": [-2.0, -1.0, 0.0, 1.0, 2.0], "stress_GPa": [-4.75, -2.26, 0.0, 2.05, 3.88], "volume_change_per_unit_strain": 1.56, "defect": {"plane": ["(0 0 1)", "(0 0 1)", null, "(1 0 0)", "(1 0 0)"], "change_in_formation_energy_meV": [101, 50, 0, -54, -108], "mean_distance_from_Mg_to_its_8_nearest_Al_Å": [2.857, 2.874, 2.892, 2.902, 2.912]}}, "uniaxial_stress_along_[1 0 0]_unless_another_is_named": {"strain_%": [-1.0, 0.0, 1.0], "stress_GPa": [-1.79, 0.0, 1.74], "volume_change_per_unit_strain": 0.64, "defect": {"direction": ["[1 0 0]", null, "[0 1 0]"], "change_in_formation_energy_meV": [19, 0, -22], "mean_distance_from_Mg_to_its_8_nearest_Al_Å": [2.881, 2.892, 2.897]}}}, "run_times": ["PBEsol relaxation, in the DFT code (108 atoms): 22 s on 32 vCPUs (AMD EPYC).", "PBEsol relaxation and search for lower states of the perfect supercell, in the DFT code (108 atoms): 32 s on 32 vCPUs (AMD EPYC).", "PBEsol relaxation and search for lower states, in the DFT code (108 atoms): 123 s on 32 vCPUs (Intel Xeon).", "PBEsol relaxations and searches for lower states under strain of the perfect supercell, in the DFT code, 5 runs (108 atoms): 64 to 221 s each on 32 vCPUs (AMD EPYC).", "PBEsol relaxations and searches for lower states under strain, in the DFT code, 3 runs (108 atoms): 247 to 468 s each on 32 vCPUs (AMD EPYC, Intel Xeon).", "r²SCAN relaxation and search for lower states of the perfect supercell, in the DFT code (108 atoms): 53 s on 32 vCPUs (AMD EPYC).", "r²SCAN relaxation and search for lower states, in the DFT code (108 atoms): 498 s on 32 vCPUs (Intel Xeon).", "RPBE relaxation and search for lower states of the perfect supercell, in the DFT code (108 atoms): 46 s on 32 vCPUs (AMD EPYC).", "RPBE relaxation and search for lower states, in the DFT code (108 atoms): 95 s on 32 vCPUs (AMD EPYC)."]}